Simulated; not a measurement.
{"formula": "Cs2Li2GeS4", "space_group": "P-1", "property": "relaxed structure and formation energy", "method": {"name": "r²SCAN+rVV10", "program": "dft"}, "notes": ["A learned potential took the relaxation's first steps, and DFT finished it. No distortion of lower symmetry was looked for, except any that an order of spins or orbitals brings, so the crystal may be unstable against one.", "The hull is built from a list of measured and predicted phases of these elements, in the same method. Most of those were relaxed by a learned potential and then loosely by DFT, which in a few left the potential's cell as it was.", "A label such as Cs1 counts that element's sites, in the structure's order.", "The formation energy is relative to bcc Cs, bcc Li, diamond Ge and orthorhombic S₈.", "Our list of phases has no other structure of this formula, so none was compared.", "The gap in r²SCAN+rVV10 is typically 20 to 30% too narrow, by our tests."], "structure": {"cell": {"a": 6.849, "b": 6.847, "c": 10.565, "alpha": 87.04, "beta": 75.11, "gamma": 86.48}, "sites": [["Cs", "2i", 0.0169, 0.3507, 0.2272], ["Cs", "2i", 0.2699, 0.205, 0.5563], ["Li", "2i", 0.2199, 0.0629, 0.9148], ["Li", "2i", 0.4251, 0.6889, 0.955], ["Ge", "2i", 0.3608, 0.8209, 0.2301], ["S", "2i", 0.1304, 0.8477, 0.1106], ["S", "2i", 0.2332, 0.698, 0.4256], ["S", "2i", 0.3786, 0.3668, 0.8854], ["S", "2i", 0.4979, 0.105, 0.2375]], "relaxed_in": "r²SCAN+rVV10", "before_relaxation": {"source": "a guess, made by putting other elements into another crystal's structure, and relaxing or resizing it with learned potentials", "space_group": "P-1", "cell": {"a": 6.893, "b": 6.896, "c": 10.729, "alpha": 86.93, "beta": 75.76, "gamma": 86.51}, "sites": [["Cs", "2i", 0.0232, 0.3542, 0.2193], ["Cs", "2i", 0.2738, 0.2059, 0.5522], ["Li", "2i", 0.2187, 0.0658, 0.9122], ["Li", "2i", 0.4268, 0.6904, 0.9528], ["Ge", "2i", 0.3615, 0.8189, 0.2268], ["S", "2i", 0.1348, 0.8508, 0.1061], ["S", "2i", 0.2346, 0.6936, 0.4177], ["S", "2i", 0.3803, 0.3668, 0.8862], ["S", "2i", 0.4981, 0.1005, 0.2369]]}}, "values": {"formation_energy_eV_per_atom": -1.29, "energy_above_hull_meV_per_atom": 0, "cohesive_energy_eV_per_atom": 3.64, "band_gap_eV": 2.96, "gap_is_direct": false, "least_direct_gap_eV": 2.98, "density_g_per_cm3": 3.34, "volume_Å3_per_atom": 26.53, "magnetic_order": "none", "dimensions_of_bonding": 3, "is_polar": false, "nearest_neighbours_Å": {"Ge–S": 2.17, "Li–S": 2.38, "Cs–S": 3.41}, "neighbours": {"Cs1": "8 S at 3.62 to 4.00 Å, 4 Li at 3.81 to 4.01 Å and 1 Cs at 4.00 Å [1 more S at 4.26 Å]", "Cs2": "8 S at 3.41 to 3.96 Å, 1 Ge at 3.79 Å and 1 Li at 3.79 Å", "Li1 and Li2": "4 S at 2.38 to 2.52 Å [LiS₄, with angles of 94 to 129°]", "Ge": "4 S at 2.17 to 2.26 Å [GeS₄ tetrahedron, angles 103 to 113°]", "S1 and S3": "1 Ge at 2.25 to 2.26 Å, 3 Li at 2.38 to 2.52 Å and 3 Cs at 3.62 to 3.96 Å", "S2": "1 Ge at 2.17 Å and 6 Cs at 3.43 to 3.85 Å", "S4": "1 Ge at 2.22 Å, 2 Li at 2.38 and 2.44 Å and 4 Cs at 3.41 to 4.00 Å"}, "shortest_distances_of_other_pairs_Å": {"Li–Li": 2.91, "Li–Ge": 3.0}, "lowest_mixture_of_other_formulas": [{"formula": "Cs2GeS3", "space_group": "C2/m", "share_of_atoms": 0.667, "formation_energy_eV_per_atom": -1.163, "structure_is_by_analogy": true}, {"formula": "Li2S", "space_group": "Fm-3m", "share_of_atoms": 0.333, "formation_energy_eV_per_atom": -1.511, "structure_is_from": "the Materials Project"}], "energy_above_that_mixture_meV_per_atom": -10}, "notes_on_the_results": {"notes": ["Through its 4 S, each Li shares edges with 2 Li and 1 Ge, and corners with 3 Li (Li–S–Li 98 to 153°) and 2 Ge. Through its 4 S, Ge shares edges with 2 Li, and corners with 4 Li. That count leaves out Cs.", "The relaxed crystal is itself among the listed phases, one built by analogy with a form of Cs₂Li₂GeO₄.", "No moments survive from a start with parallel spins.", "The band gap is indirect, from the zone-boundary point k = (0, 0.5, 0) to Γ. The least direct gap lies at Γ. Here k is in the reciprocal axes of the conventional cell."], "on_the_method": {"known_error": "On compounds with a large volume per atom in our tests, it missed measured formation enthalpies by 0.06 eV per atom and volumes by 1.7% on average. Its competing phases and elements may have used any of our builds. Put on one zero, their energies agreed within 0.13 meV per atom in nine of ten, but about one magnetic run in fifty ended in another state."}}, "run_times": {"relaxation_and_ground_state": ["The learned potential PET-MAD, first guess at the structure, which DFT may not use (18 atoms): 14 s on 4 vCPUs (AMD EPYC).", "r²SCAN+rVV10 single point, 2 runs (18 atoms): 7 s (24 k-points, spin-polarised) and 10 s (90 k-points) on 16 vCPUs (AMD EPYC).", "r²SCAN+rVV10 relaxation (18 atoms, 24 k-points, 6 steps): 12 s on 16 vCPUs (AMD EPYC).", "r²SCAN+rVV10 single point with band energies, 2 runs (18 atoms, 24 k-points): 10 s (bands at 37 k-points) and 16 s (bands at 107 k-points) on 16 vCPUs (AMD EPYC).", "Together these used 16 vCPU-minutes."]}}